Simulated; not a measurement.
{"formula": "C17H21N", "space_group": "P-1", "property": "band gap under pressure", "method": {"name": "r²SCAN+rVV10, from cells of slightly less and more volume with the shape and atoms relaxed, at 0 K", "program": "dft", "known_error": "In our tests of r²SCAN on nine mostly stiff crystals without moments, the gap's dE/d ln V was on average 1.0 eV from the measured one and its dE/dP 7 meV per GPa, though a soft crystal's error per GPa can be many times that."}, "notes": ["Its molecules, chains or layers are only weakly bound to one another, so the modulus, and any slope per GPa, is rough.", "The remaining notes are on the crystal's structure and ground state.", "In a crystal of molecules, the gap in r²SCAN+rVV10 was typically 35 to 45% narrower than by G₀W₀ in our tests."], "values": {"gap_slope_with_pressure_meV_per_GPa": -151, "gap_slope_with_log_volume_eV": 1.6, "least_direct_gap_slope_with_log_volume_eV": 1.54, "hydrostatic_bulk_modulus_GPa": 10.6}, "structure": {"cell": {"a": 5.964, "b": 8.592, "c": 13.878, "alpha": 74.02, "beta": 78.48, "gamma": 69.99}, "sites": [["C", "2i", 0.0059, 0.2601, 0.1549], ["C", "2i", 0.0299, 0.2011, 0.8653], ["C", "2i", 0.0281, 0.0875, 0.1776], ["C", "2i", 0.0769, 0.2101, 0.4372], ["C", "2i", 0.0861, 0.7483, 0.2989], ["C", "2i", 0.1307, 0.1528, 0.7622], ["C", "2i", 0.137, 0.2191, 0.5372], ["C", "2i", 0.1736, 0.9662, 0.7781], ["C", "2i", 0.2006, 0.7277, 0.5533], ["C", "2i", 0.2161, 0.6231, 0.8247], ["C", "2i", 0.2254, 0.8064, 0.1191], ["C", "2i", 0.2492, 0.9536, 0.1541], ["C", "2i", 0.2783, 0.6974, 0.4465], ["C", "2i", 0.2956, 0.7752, 0.2221], ["C", "2i", 0.3938, 0.8494, 0.757], ["C", "2i", 0.395, 0.7428, 0.0331], ["C", "2i", 0.4158, 0.6769, 0.781], ["H", "2i", 0.0234, 0.3317, 0.8611], ["H", "2i", 0.099, 0.6111, 0.3169], ["H", "2i", 0.1357, 0.1169, 0.9262], ["H", "2i", 0.1611, 0.3032, 0.1209], ["H", "2i", 0.1567, 0.2886, 0.3732], ["H", "2i", 0.1438, 0.08, 0.4265], ["H", "2i", 0.1609, 0.3441, 0.5309], ["H", "2i", 0.2341, 0.4888, 0.8439], ["H", "2i", 0.2686, 0.8235, 0.5646], ["H", "2i", 0.2694, 0.6118, 0.6096], ["H", "2i", 0.292, 0.1883, 0.7272], ["H", "2i", 0.3005, 0.1204, 0.5621], ["H", "2i", 0.3169, 0.5614, 0.4477], ["H", "2i", 0.3282, 0.8133, 0.9608], ["H", "2i", 0.4075, 0.9926, 0.1201], ["H", "2i", 0.4392, 0.7331, 0.4098], ["H", "2i", 0.4173, 0.6087, 0.0397], ["H", "2i", 0.4121, 0.4156, 0.2342], ["H", "2i", 0.4278, 0.2448, 0.9685], ["H", "2i", 0.4776, 0.7045, 0.2387], ["H", "2i", 0.4514, 0.1068, 0.2766], ["N", "2i", 0.0724, 0.8005, 0.391]], "relaxed_in": "r²SCAN+rVV10", "starting_structure": "a measured one from the Crystallography Open Database"}, "ground_state": {"method": "r²SCAN+rVV10", "program": "dft", "energy_above_hull_meV_per_atom": 132, "band_gap_eV": 3.83, "magnetic_order": "none"}, "notes_on_the_results": {"notes": ["With 2% less and more volume (steps of 0.02 in ln V), and the shape and atoms relaxed, the pressure changes by +0.23 and −0.19 GPa, which is a bulk modulus of 10.6 GPa. Each 1% of volume changes a by 0.31%, b by 0.39% and c by 0.25%, and the angles too.", "The r²SCAN+rVV10 gap changes by −32 meV when squeezed and by +32 meV when stretched, so dE/d ln V is 1.60 eV and dE/dP is −151.3 meV per GPa.", "The least direct gap changes by −32 meV when squeezed and by +30 meV when stretched, so its dE/d ln V is 1.54 eV and its dE/dP is −145.4 meV per GPa."]}, "run_times": {"this_property": ["r²SCAN+rVV10 relaxation in a fixed cell, 11 runs (78 atoms, 72 k-points): from 39 s (1 step) to 5.5 min (10 steps) on 16 vCPUs, summing to 26 min.", "r²SCAN+rVV10 single point with band energies, 3 runs (78 atoms, 18 k-points): from 17 s (bands at 48 k-points) to 39 s (bands at 55 k-points) on 16 vCPUs, summing to 87 s.", "Together these used 7.3 vCPU-hours."]}}